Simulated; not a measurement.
{"material": "amorphous Fe₇₀B₁₈P₇Ta₅", "nominal_atomic_percent": {"B": 18.0, "Fe": 70.0, "P": 7.0, "Ta": 5.0}, "how_its_cells_were_made": "The learned potential PET-OMat-S 1.0 cooled 4 melts of about 100 atoms (starting temperature 2400 to 2600 K) at 65 to 70 K/ps, with its pressure corrected to DFT's, to 45% of their starting temperature, and then to 300 K in a few ps. VASP, in r²SCAN at one k-point, with collinear spin from a ferromagnetic start, then relaxed each glass's atoms and volume at 0 K. So fast a quench leaves more disorder than a real glass has, and the composition may really crystallise or unmix.", "cell": "Number 1 of 4. One cell's values scatter about the glass's.", "atoms_in_the_cell": {"B": 18, "Fe": 70, "P": 7, "Ta": 5}, "structure": {"method": "A learned potential's quench, relaxed in r²SCAN by VASP.", "cubic_cell_side_angstrom": 10.284, "positions_angstrom": {"B": [[0.79, 3.64, 8.07], [2.14, 5.36, 4.59], [2.11, 4.18, 0.85], [9.04, 6.39, 9.15], [7.04, 8.64, 4.59], [4.04, 2.99, 3.25], [1.31, 5.69, 1.02], [3.7, 7.46, 1.96], [7.16, 1.68, 1.92], [9.5, 9.93, 2.92], [0.81, 0.66, 0.01], [8.25, 5.18, 7.99], [3.81, 8.46, 7.07], [6.28, 7.38, 9.92], [9.45, 6.51, 4.32], [4.84, 0.42, 0.07], [4.31, 8.94, 2.88], [8.68, 2.04, 8.62]], "Fe": [[6.68, 8.47, 2.54], [8.02, 10.09, 1.43], [4.86, 7.37, 8.5], [7.68, 0.34, 3.93], [5.06, 7.1, 3.68], [0.46, 9.79, 6.5], [10.1, 0.85, 4.48], [9.33, 3.94, 9.49], [3.74, 3.92, 9.99], [8.71, 4.7, 3.35], [7.41, 4.0, 5.49], [0.06, 5.65, 7.71], [2.71, 2.83, 8.01], [0.72, 5.75, 3.11], [3.81, 9.36, 9.05], [9.28, 7.64, 2.55], [3.06, 6.88, 10.28], [5.46, 9.94, 4.47], [6.4, 1.69, 5.97], [3.54, 0.8, 3.25], [8.95, 2.18, 2.79], [6.02, 2.25, 3.69], [8.79, 1.27, 6.51], [8.52, 6.33, 6.22], [1.12, 9.21, 3.57], [0.19, 3.76, 1.68], [2.68, 0.31, 7.28], [8.2, 7.86, 0.29], [10.28, 9.34, 1.07], [2.78, 7.18, 3.8], [3.7, 6.55, 6.07], [0.79, 1.12, 2.14], [7.08, 3.29, 7.96], [2.14, 4.68, 6.58], [3.21, 5.1, 2.37], [7.44, 6.69, 4.18], [9.76, 7.95, 7.72], [5.94, 4.65, 3.2], [7.26, 5.56, 9.8], [5.02, 8.49, 0.75], [0.08, 4.84, 5.23], [1.19, 2.78, 10.03], [5.16, 2.65, 1.41], [7.44, 7.61, 8.18], [1.61, 5.08, 9.33], [5.6, 0.28, 1.99], [5.16, 10.0, 6.98], [9.31, 3.57, 7.05], [1.04, 2.32, 6.24], [1.34, 9.38, 8.99], [7.58, 3.7, 1.33], [0.48, 7.34, 9.96], [7.59, 9.41, 6.48], [1.54, 7.52, 1.85], [5.24, 5.87, 0.96], [6.9, 1.62, 10.11], [2.8, 2.39, 1.58], [9.24, 1.75, 0.42], [4.89, 1.71, 8.51], [2.83, 1.18, 9.7], [9.42, 5.74, 0.92], [4.77, 3.87, 7.01], [4.03, 4.53, 4.65], [6.23, 5.62, 7.57], [2.18, 7.38, 7.93], [0.42, 1.49, 8.31], [3.31, 9.08, 5.19], [9.19, 8.67, 4.78], [6.33, 9.52, 9.39], [5.8, 7.81, 6.1]], "P": [[7.38, 6.14, 1.95], [9.37, 2.89, 4.86], [3.61, 5.46, 8.29], [5.93, 3.78, 9.83], [1.94, 0.63, 4.93], [7.03, 0.89, 7.96], [5.82, 5.64, 5.38]], "Ta": [[9.03, 9.96, 9.06], [2.74, 9.66, 1.2], [1.7, 3.13, 3.85], [3.92, 2.03, 5.56], [0.97, 7.23, 5.63]]}}, "density": {"method": "The volume that VASP's r²SCAN gave after the learned potential's quench.", "known_error": "Against 31 measured amorphous metals it was 3% high on average, and its root-mean-square error in a change was 9%.", "g_per_cm3": 7.98}}